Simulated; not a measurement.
{"formula": "Ag3SF", "space_group": "R3", "property": "Pockels effect", "method": {"name": "r²SCAN perturbation theory for χ⁽²⁾, the Raman tensors, the Born charges and the vibrations at Γ, in a clamped cell at 0 K and at low optical frequency", "program": "The DFT code, with our own scripts for combining those by Veithen, Gonze and Ghosez's formula", "known_error": "In our tests on three crystals whose gaps in r²SCAN are under 1.5 eV, CdSe's r was 0.9 times the measured one, GaAs's 1.4 times, and CuCl's had the wrong sign."}, "notes": ["r is in Voigt's notation, with x along a and z along c. Symmetry gives the entries that aren't listed, and all change sign in the inverted crystal.", "Each largest value is over all polarisations of the light and directions of the field. The field's sense, which isn't given, is the one that makes r positive, and its parts' signs follow that.", "A field E changes the refractive index n by −n³rE/2.", "The remaining notes are on the crystal's structure and ground state.", "r²SCAN puts Cu's and Ag's filled d levels too high, so such a compound's gap is typically 0.6 to 1.1 eV too narrow, and can close."], "caution": "The crystal's structure or ground state is in some doubt; see the notes after the results.", "structure": {"cell": {"a": 6.124, "c": 8.911}, "sites": [["Ag", "9b", 0.0073, 0.2827, 0], ["S", "3a", 0, 0, 0.2002], ["F", "3a", 0, 0, 0.6123]], "relaxed_in": "r²SCAN", "starting_structure": "a calculated one, made by putting other elements into a structure from the Materials Project or the Crystallography Open Database and relaxing it with the learned potential PET-OMat"}, "values": {"largest_r_pm_per_V": 4.64, "largest_n3r_pm_per_V": 76.9, "largest_n3r_over_the_permittivity_along_the_field_pm_per_V": 7.31, "of_the_largest_r": {"light_polarised": "at θ = 61° from z and φ = −49° from x", "field": "at θ = 68° from z and φ = −43° from x", "electrons_part_pm_per_V": 2.99, "ions_part_pm_per_V": 1.65, "clamped_permittivity_along_the_field": 11.0, "vibrations_that_give_most": [{"frequency_cm-1": 52, "part_pm_per_V": -0.84, "kinetic_energy": "54% on F and 46% on Ag"}, {"frequency_cm-1": 76, "part_pm_per_V": 0.7, "kinetic_energy": "88% on Ag"}, {"frequency_cm-1": 62, "part_pm_per_V": 0.67, "kinetic_energy": "86% on Ag"}]}, "of_the_largest_n3r_over_the_permittivity": {"light_polarised": "at θ = 58° from z and φ = −49° from x", "field": "at θ = 81° from z and φ = −43° from x", "refractive_index": 2.549, "r_pm_per_V": 4.55, "electrons_part_pm_per_V": 2.92, "ions_part_pm_per_V": 1.63, "clamped_permittivity_along_the_field": 10.3, "vibrations_that_give_most": [{"frequency_cm-1": 76, "part_pm_per_V": 0.81, "kinetic_energy": "88% on Ag"}, {"frequency_cm-1": 226, "part_pm_per_V": 0.55, "kinetic_energy": "48% on F, 36% on S and 15% on Ag"}]}, "r_pm_per_V": {"r51": 3.03, "r13": 2.69, "r11": -1.76, "r22": 1.38, "r33": -1.32, "r41": -0.32}, "electrons_parts_pm_per_V": {"r51": 1.08, "r13": 1.07, "r11": -1.86, "r22": 1.89, "r33": -0.4, "r41": 0.0}, "ions_parts_pm_per_V": {"r51": 1.95, "r13": 1.61, "r11": 0.09, "r22": -0.51, "r33": -0.92, "r41": -0.32}, "refractive_indices_for_light_polarised": {"across c": 2.554, "along c": 2.536}}, "ground_state": {"method": "r²SCAN", "program": "dft", "energy_above_hull_meV_per_atom": 27, "magnetic_order": "none"}, "notes_on_the_results": {"notes": ["The electrons' response keeps r²SCAN's own gap, which is about 0.8 eV on its k-mesh, though a mesh can miss the band edges. The cell is clamped, as above its acoustic resonances, so the part that a piezoelectric strain adds is left out.", "The product n³r is largest for about the same light and field as r.", "The remaining notes are on the crystal's structure and ground state.", "The crystal's relaxation moved far from the starting structure.", "Another structure of this formula, one from Alexandria in space group P2_1/c, lies 20 meV per atom below the crystal."]}, "run_times": {"this_property": ["r²SCAN DFPT Raman tensors and χ⁽²⁾ with their ground state (5 atoms, 5×5×5 k-mesh, 9×9×9 k-mesh for the density and further k-points of its own for the field's response): 3.6 min on 16 vCPUs (AMD EPYC).", "r²SCAN DFPT Γ-point phonons, permittivity and Born charges with their ground state (5 atoms, 250 k-points, further k-points of its own for the field's response): 3.3 min on 4 vCPUs (Intel Xeon Platinum 8175M).", "r²SCAN DFPT Γ-point phonons with their ground state (5 atoms, 896 k-points): 2.0 min on 4 vCPUs (Intel Xeon 6975P-C).", "Together these used 79 vCPU-minutes."]}}